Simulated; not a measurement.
{"formula": "Ni12Cu3Zn", "space_group": "P4/mmm", "property": "relaxed structure and formation energy", "method": {"name": "r²SCAN", "program": "dft", "known_error": "On magnetic metals in our tests, it missed measured formation enthalpies by 0.08 eV per atom and volumes by 2% on average. Its competing phases and elements may have used any of our builds. Put on one zero, their energies agreed within 0.13 meV per atom in nine of ten, but about one magnetic run in fifty ended in another state."}, "notes": ["A learned potential took the relaxation's first steps, and DFT finished it. No distortion of lower symmetry was looked for, except any that an order of spins or orbitals brings, so the crystal may be unstable against one.", "The hull is built from a list of measured and predicted phases of these elements, in the same method. Most of those were relaxed by a learned potential and then loosely by DFT, which in a few left the potential's cell as it was.", "In our tests the cohesive energies of 22 transition metals missed by 0.4 eV per atom on average, and a compound carries its elements' errors in proportion.", "The states at the Fermi level are averaged over about 0.1 eV.", "A label such as Ni1 counts that element's sites, in the structure's order.", "The formation energy is relative to ferromagnetic fcc Ni, fcc Cu and hcp Zn.", "Our list of phases has no other structure of this formula, so none was compared.", "r²SCAN can give a metal moments that are too large, or that the real one lacks, and can choose the wrong order."], "structure": {"cell": {"a": 3.507, "c": 14.02}, "sites": [["Ni", "1a", 0, 0, 0], ["Ni", "1b", 0, 0, 0.5], ["Ni", "2g", 0, 0, 0.2488], ["Ni", "4i", 0, 0.5, 0.1243], ["Ni", "4i", 0, 0.5, 0.373], ["Cu", "1c", 0.5, 0.5, 0], ["Cu", "2h", 0.5, 0.5, 0.2487], ["Zn", "1d", 0.5, 0.5, 0.5]], "relaxed_in": "r²SCAN", "before_relaxation": {"source": "a calculated one from the Alexandria database", "space_group": "P4/mmm", "cell": {"a": 3.546, "c": 14.223}, "sites": [["Ni", "1a", 0, 0, 0], ["Ni", "1b", 0, 0, 0.5], ["Ni", "2g", 0, 0, 0.2488], ["Ni", "4i", 0, 0.5, 0.1244], ["Ni", "4i", 0, 0.5, 0.3731], ["Cu", "1c", 0.5, 0.5, 0], ["Cu", "2h", 0.5, 0.5, 0.249], ["Zn", "1d", 0.5, 0.5, 0.5]]}}, "values": {"formation_energy_eV_per_atom": 0.015, "energy_above_hull_meV_per_atom": 46, "cohesive_energy_eV_per_atom": 4.3, "band_gap_eV": 0.0, "states_at_fermi_level_per_eV_per_atom": 0.76, "unenhanced_sommerfeld_coefficient_mJ_per_K2_per_mol_of_atoms": 1.8, "density_g_per_cm3": 9.25, "volume_Å3_per_atom": 10.77, "magnetic_order": "ferromagnetic", "kind_of_order_is_decided_in_this_method": true, "net_moment_μB_per_formula_unit": 6.5, "dimensions_of_bonding": 3, "is_polar": false, "nearest_neighbours_Å": {"Ni–Cu": 2.47, "Ni–Ni": 2.47, "Ni–Zn": 2.48}, "neighbours": {"Ni1, Ni3 and Ni4": "8 Ni at 2.47 to 2.48 Å and 4 Cu at 2.47 to 2.48 Å [cuboctahedron]", "Ni2": "4 Zn at 2.48 Å and 8 Ni at 2.50 Å [cuboctahedron]", "Ni5": "8 Ni (2 at 2.47, 4 at 2.48 and 2 at 2.50 Å), 2 Cu at 2.47 Å and 2 Zn at 2.50 Å [cuboctahedron]", "Cu1 and Cu2": "12 Ni at 2.47 to 2.48 Å [cuboctahedron]", "Zn": "12 Ni (4 at 2.48 and 8 at 2.50 Å) [cuboctahedron]"}, "shortest_distances_of_other_pairs_Å": {"Cu–Cu": 3.49, "Zn–Zn": 3.51, "Cu–Zn": 3.52}, "lowest_mixture_of_other_formulas": [{"formula": "Ni", "share_of_atoms": 0.688}, {"formula": "Cu", "share_of_atoms": 0.188}, {"formula": "NiZn", "space_group": "P4/mmm", "share_of_atoms": 0.125, "formation_energy_eV_per_atom": -0.254, "structure_is_from": "the Materials Project"}], "energy_above_that_mixture_meV_per_atom": 46}, "run_times": {"relaxation_and_ground_state": ["The learned potential PET-OMat, first guess at the structure, which DFT may not use (16 atoms): 6 s on 4 vCPUs (AMD EPYC).", "r²SCAN single point, 16 runs (16 atoms): from 22 s (256 k-points, light settings) to 71 s (256 k-points, spin-polarised, light settings) on 4 vCPUs (Intel Xeon), summing to 11 min.", "r²SCAN single point, 6 runs (spin-polarised): from 57 s (16 atoms, 1,200 k-points) to 2.2 min (32 atoms, 128 k-points, light settings) on 16 vCPUs (Intel Xeon), summing to 8.2 min.", "r²SCAN relaxation, 2 runs (16 atoms, 256 k-points, spin-polarised, 4 steps): 25 to 27 s each on 16 vCPUs (Intel Xeon).", "r²SCAN single point, 2 runs (16 atoms, 256 k-points, spin-polarised, light settings): 3.0 to 3.7 min each on 4 vCPUs (Intel Xeon).", "r²SCAN single point, 2 runs (spin-polarised, light settings): 2.2 min (16 atoms, 256 k-points) and 7.9 min (32 atoms, 128 k-points) on 16 vCPUs (Intel Xeon).", "r²SCAN single point, 11 runs (32 atoms, 128 k-points, spin-polarised, light settings): 7.3 to 19 min each on 32 vCPUs (Intel Xeon), summing to 2.5 h.", "r²SCAN single point, with its SCF unconverged, 6 runs (32 atoms, 128 k-points, spin-polarised, light settings): 5.2 to 12 min each on 16 vCPUs (Intel Xeon), summing to 46 min.", "r²SCAN single point with band energies (16 atoms, 1,200 k-points, bands at 141 k-points, spin-polarised): 1.8 min on 16 vCPUs (Intel Xeon).", "Together these used 99 vCPU-hours."]}}